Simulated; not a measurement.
{"formula": "NiAuSn2", "space_group": "P-3m1", "property": "electric field gradients and quadrupole couplings", "method": {"name": "r²SCAN", "program": "our DFT code", "known_error": "These runs use's own PAW data, which differ from the ground state's."}, "notes": ["The gradients are for atoms at rest. Vzz is the tensor's principal value of largest size. A coupling is the size of eQVzz/h, for the isotope's tabulated quadrupole moment Q (Stone, IAEA, INDC(NDS)-0833, 2021).", "Spin–orbit coupling is left out, which can move the gradients at and beside Au and Sn. In our tests it moved some heavy elements' by next to nothing, and Bi's in Bi₂Se₃ by over half."], "caution": "Some of these results are doubtful; see the notes after them.", "structure": {"cell": {"a": 4.126, "c": 5.298}, "sites": [["Ni", "1a", 0, 0, 0], ["Au", "1b", 0, 0, 0.5], ["Sn", "2d", "1/3", "2/3", 0.21]], "relaxed_in": "r²SCAN", "starting_structure": "a calculated one from the Materials Project"}, "values": {"sites": {"Ni": {"Vzz_1e21_V_per_m2": -1.79, "asymmetry": 0.0, "isotope": "61Ni", "quadrupole_coupling_size_MHz": 7.01, "highest_NQR_line_MHz": 3.51}, "Au": {"Vzz_1e21_V_per_m2": -23.8, "asymmetry": 0.0, "Vzz_axis": "along c (towards a neighbouring Ni)", "isotope": "197Au", "quadrupole_coupling_size_MHz": 315, "highest_NQR_line_MHz": 157}, "Sn": {"Vzz_1e21_V_per_m2": 8.0, "asymmetry": 0.0}}}, "ground_state": {"method": "r²SCAN", "program": "our DFT code", "energy_above_hull_meV_per_atom": 0, "magnetic_order": "none"}, "notes_on_the_results": {"notes": ["By Löwdin's projections in our DFT code, Au's d orbitals hold 9.59 electrons, and dxy + dx²−y² − (dxz + dyz)/2 − dz² is +0.02, with z along the axis of Vzz. These counts move charge from anions to cations, so they compare only between sites with like neighbours, and to about 0.03 electron. A positive imbalance makes Vzz more positive, but uneven p orbitals, which aren't counted, often outweigh it.", "The gradient at Au is less sure than the known error says. Those of linear gold(I) were 11 to 38% too small, and those of square-planar gold(III) up to 1.9 mm/s off, most of all where the measured one is near zero.", "The gradient at Ni is less sure than the known error says. In our repeats of gradients over 0.3 × 10²¹ V/m² that passed our other checks, our DFT code's and VASP's sizes differed by over a quarter at 17 of 48 sites of Ni, against 4% of the sites of most other elements.", "At Ni and Sn, a coarser mesh of k-points may change the gradient by up to a quarter, or by 0.04 × 10²¹ V/m² where it is small."]}, "run_times": {"this_property": ["Our DFT code, r²SCAN single point with electric field gradients (4 atoms, 13,122 k-points): 69 s on 4 vCPUs (Intel Xeon).", "Our DFT code, r²SCAN single point with electric field gradients on a coarser k-mesh as a check (4 atoms, 6,174 k-points): 83 s on 4 vCPUs (Intel Xeon).", "Our DFT code, r²SCAN single point (4 atoms, 3,328 k-points): 29 s on 4 vCPUs (AMD EPYC).", "Together these used 12 vCPU-minutes."]}}